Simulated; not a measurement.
{"formula": "Tl2HgNpCl6", "space_group": "R3", "property": "relaxed structure and formation energy", "method": {"name": "r²SCAN+rVV10", "program": "dft", "known_error": "On compounds of Pa to Cm in our tests, with or without rVV10, it missed over 50 measured formation enthalpies by 0.07 to 0.08 eV per atom and 147 volumes by 2.2% on average."}, "notes": ["A learned potential took the relaxation's first steps, and DFT finished it. No distortion of lower symmetry was looked for, except any that an order of spins or orbitals brings, so the crystal may be unstable against one.", "The values with spin–orbit coupling rest on a further run, with no atom moved and the spins started along c. All the others leave it out. With Pa to Cm we haven't tested the coupling's effect on the formation energy against measurement, and it can differ much between functionals and between programs.", "The hull is built from a list of measured and predicted phases of these elements, in the same method. Most of those were relaxed by a learned potential and then loosely by DFT, which in a few left the potential's cell as it was.", "In our tests the cohesive energies of Th to Cm missed by up to 1 eV per atom.", "Without spin–orbit coupling, which lowers free atoms of Tl, Pb, Bi and Po, the cohesive energy is too high.", "A label such as Tl1 counts that element's sites, in the structure's order.", "Our list of phases has no other structure of this formula, so none was compared.", "A partly filled 5f shell has several states in r²SCAN, and a calculation can end in one that is up to 0.1 eV per atom above the lowest, with another gap and another ranking of the magnetic orders.", "The moments on neptunium are the spins alone, without the orbital moment, which opposes the spin and is usually as large or larger. The real moments on neptunium, and their order, may be quite different, or they may vanish.", "Neptunium has no stable isotope, so this crystal is radioactive.", "With spin–orbit coupling a gap in r²SCAN+rVV10 is usually too narrow, so it needn't be nearer the real one than the gap without.", "r²SCAN+rVV10 can choose the wrong magnetic order, or give one to a crystal that really has none."], "caution": "Some of these results are doubtful; see the notes after them.", "values": {"formation_energy_eV_per_atom": -1.542, "energy_above_hull_meV_per_atom": 104, "cohesive_energy_eV_per_atom": 3.37, "band_gap_eV": 1.7, "gap_is_direct": false, "least_direct_gap_eV": 1.75, "density_g_per_cm3": 5.0, "volume_Å3_per_atom": 35.2, "magnetic_order": "ferromagnetic", "kind_of_order_is_decided_in_this_method": false, "net_moment_μB_per_formula_unit": 3.0, "formation_energy_with_spin_orbit_eV_per_atom": -1.494, "band_gap_with_spin_orbit_eV": 1.56, "dimensions_of_bonding": 3, "is_polar": true, "nearest_neighbours_Å": {"Np–Cl": 2.61, "Tl–Cl": 3.11, "Tl–Hg": 3.43}, "neighbours": {"Tl1": "6 Cl (3 at 3.19 and 3 at 3.21 Å) and 1 Hg at 3.43 Å", "Tl2": "6 Cl (3 at 3.11 and 3 at 3.24 Å)", "Hg": "1 Tl at 3.43 Å", "Np": "6 Cl at 2.61 Å [NpCl₆ octahedron]", "Cl1": "1 Np at 2.61 Å and 2 Tl at 3.19 and 3.24 Å", "Cl2": "1 Np at 2.61 Å and 2 Tl at 3.11 and 3.21 Å"}, "shortest_distances_of_other_pairs_Å": {"Tl–Np": 3.97}, "lowest_mixture_of_other_formulas": [{"formula": "NpCl3", "space_group": "P6_3/m", "share_of_atoms": 0.4, "formation_energy_eV_per_atom": -2.533, "structure_is_from": "the Materials Project"}, {"formula": "TlCl", "space_group": "Pm-3m", "share_of_atoms": 0.4, "formation_energy_eV_per_atom": -1.214, "structure_is_from": "the Materials Project"}, {"formula": "HgCl", "space_group": "I4/mmm", "share_of_atoms": 0.2, "formation_energy_eV_per_atom": -0.738, "structure_is_from": "the Materials Project"}], "energy_above_that_mixture_meV_per_atom": 104}, "structure": {"cell": {"a": 7.278, "c": 23.024}, "sites": [["Tl", "3a", 0, 0, 0], ["Tl", "3a", 0, 0, 0.4609], ["Hg", "3a", 0, 0, 0.1492], ["Np", "3a", 0, 0, 0.6335], ["Cl", "9b", 0.0901, 0.765, 0.5672], ["Cl", "9b", 0.0983, 0.3398, 0.3656]], "relaxed_in": "r²SCAN+rVV10", "before_relaxation": {"source": "a calculated one from the Alexandria database", "space_group": "R3", "cell": {"a": 7.934, "c": 21.881}, "sites": [["Tl", "3a", 0, 0, 0], ["Tl", "3a", 0, 0, 0.47], ["Hg", "3a", 0, 0, 0.167], ["Np", "3a", 0, 0, 0.6599], ["Cl", "9b", 0.0433, 0.76, 0.5881], ["Cl", "9b", 0.0722, 0.3812, 0.3934]]}}, "notes_on_the_results": {"notes": ["The crystal's relaxation moved far from the starting structure.", "Through its 6 Cl, Tl1 shares edges with 3 Np, and corners with 6 Tl (Tl–Cl–Tl 109 to 161°). Through its 6 Cl, Tl2 shares a face with 1 Np, and corners with 6 Tl (Tl–Cl–Tl 109 to 161°) and 3 Np. Through its 6 Cl, Np shares a face with 1 Tl, edges with 3 Tl, and corners with 3 Tl. That count leaves out Hg.", "The formation energy is relative to hcp Tl, solid Hg, α-Np and Cl₂ molecules.", "The magnetic order is undecided, since the lowest states are too close to rank with confidence. The spins lie 7.3 Å or more apart and hardly couple, so they would be paramagnetic at all but the lowest temperatures.", "The gap depends on the order: in r²SCAN+rVV10 and on the same k-points, another state, with opposed spins and no net moment, has a gap that is 0.09 eV wider.", "The band gap is indirect, from Γ to the zone-boundary point k = (0, 0.5, 1). Both edges of the gap belong to the majority spin. The least direct gap within one spin lies at Γ. r²SCAN puts the filled 5f levels of neptunium too high and the empty ones too low, so the real gap may be much wider than r²SCAN's, as it was by 1.5 to 2 eV in our tests of three dioxides. Here k is in the reciprocal axes of the conventional cell."]}, "run_times": {"relaxation_and_ground_state": ["The learned potential PET-OMat, first guess at the structure, which DFT may not use (10 atoms): 8 s on 4 vCPUs (AMD EPYC).", "r²SCAN+rVV10 single point, 4 runs (10 atoms): from 52 s (25 k-points, light settings) to 6.8 min (3×3×3 k-mesh, spin-polarised) on 4 vCPUs (Intel Xeon), summing to 9.7 min.", "r²SCAN+rVV10 single point, 7 runs (spin-polarised, light settings): from 48 s (20 atoms, 16 k-points) to 3.9 min (20 atoms, 32 k-points) on 16 vCPUs, summing to 13 min.", "r²SCAN+rVV10 relaxation, 5 runs (spin-polarised): from 44 s (10 atoms, 25 k-points, 2 steps) to 8.2 min (20 atoms, 64 k-points, 2 steps) on 16 vCPUs, summing to 20 min.", "r²SCAN+rVV10 single point with band energies, 2 runs (10 atoms, 128 k-points, spin-polarised): 95 s (bands at 40 k-points) and 1.7 min (bands at 51 k-points) on 16 vCPUs (Intel Xeon).", "r²SCAN+rVV10 single point with band energies (10 atoms, 25 k-points, bands at 13 k-points, spin-polarised): 3.0 min on 4 vCPUs (Intel Xeon).", "r²SCAN+rVV10+SOC single point with band energies, 2 runs (10 atoms, 25 k-points): 85 s (bands at 13 k-points) and 14 min (with a search for the band edges over many further k-points) on 16 vCPUs (Intel Xeon).", "Together these used 14 vCPU-hours."]}}